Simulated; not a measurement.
{"formula": "SiC", "space_group": "P6_3mc", "property": "point defect", "of": {"defect": "interstitial Ar"}, "method": {"name": "DD-RSH-CAM supercell at one k-point, with the atoms relaxed from where r²SCAN left them after a search in PBEsol, and corrected for its size, with r²SCAN's changes of energy in a larger supercell of 184 atoms", "program": "VASP 6.6.1, with our DFT code for the band gap and the permittivities, and pydefect 0.10.1 for the correction", "known_error": "This sort of defect wasn't checked systematically, but donors' levels deeper than 0.1 eV were 0.4 eV from measured ones on average, and anion vacancies' 0.2 eV; those tests had no larger supercell and no relaxation in the hybrid. This method failed a later check on impurities of many sorts, though it would have passed without the cases in Ge. It missed 6 of 24 measured levels, and we allowed at most a fifth. With each missed one put at a band edge, it was off by 19% of the gap on average, and a guess of mid-gap by 28%. That leaves out 82 more, which it hadn't settled or hadn't been run for. Of the 17 in hosts other than Ge it missed 3, and was off by 14%, against that guess's 25%."}, "notes": ["Charges from +2 to −2 were calculated, in a supercell of 96 atoms whose images lie 10.1 Å apart. There, at one mean-value k-point, away from Γ, VASP relaxed 24 defect structures with PBEsol, and then, with r²SCAN, the best at each charge that the defect held. A relaxation stops, often at its first step in the second functional, once it is predicted to gain under 4 meV more in the first or 8 meV in the second, and that gain is counted. One that runs out of steps may have up to 50 meV left. The size correction (after Kumagai and Oba) uses a static permittivity of 9.8 to 10.4 by axis.", "Each charge's spin was chosen at a k-point that splits degenerate levels, and in PBEsol unless another came close there, so a higher one may be the true one. Only its likeliest places were calculated, so a lower one may have been missed. Only the nearest neighbours are listed, so longer bonds may be left out.", "The remaining notes are on the crystal's structure and ground state.", "A crystal with this formula and space group has been made, but this one began from another, predicted structure, and needn't have the same arrangement of atoms.", "The gap in r²SCAN is typically 20 to 30% too narrow, by our tests."], "caution": "Some of these results are doubtful; see the notes after them.", "values": {"host_band_gap_eV": 3.36, "stable_charges": [2, 1, 0], "transition_levels": [{"charges": "+2/+1", "above_valence_band_eV": 1.58, "below_conduction_band_eV": 1.78}, {"charges": "+1/0", "above_valence_band_eV": 1.8, "below_conduction_band_eV": 1.56}], "capture_of_a_carrier": {"charge_before": 2, "captures": "electron", "zero_phonon_line_eV": 1.78, "relaxation_energy_eV": 0.43, "mean_phonon_energy_meV": null, "huang_rhys_factor": null, "classical_barrier_to_nonradiative_capture_eV": null, "emission_peak_if_radiative_eV": 1.35, "emission_width_at_300_K_eV": 0.44}}, "structure": {"cell": {"a": 3.078, "c": 10.076}, "sites": [["Si", "2a", 0, 0, 0], ["Si", "2b", "1/3", "2/3", 0.2501], ["C", "2a", 0, 0, 0.1874], ["C", "2b", "1/3", "2/3", 0.4381]], "relaxed_in": "r²SCAN", "starting_structure": "a calculated one from the Alexandria database"}, "ground_state": {"method": "r²SCAN", "program": "our DFT code", "energy_above_hull_meV_per_atom": 0, "magnetic_order": "none"}, "notes_on_the_results": {"notes": ["Where this defect is positive, the Ar atom itself probably stays neutral, and the carriers lie mostly on the host's atoms, so those levels aren't Ar's own. It wasn't tested whether the same distortion would hold them without the Ar, and no barrier to it was calculated.", "VASP then relaxed the perfect cell and three of the defect's structures in DD-RSH-CAM, on the same lattice. The perfect cell's atoms hardly moved. The valence-band top is the perfect cell's highest level, moved by r²SCAN's step from its k-point to the true top, and the gap of 3.4 eV is DD-RSH-CAM's by our DFT code. DD-RSH-CAM's share of exact exchange falls from 100% at short range to 15% at long range, which is the inverse of the crystal's electronic permittivity, and is half way between at 0.3 Å.", "With r²SCAN, VASP also relaxed the states that are stable or nearly so in a larger supercell, of 184 atoms whose images lie 13.0 Å apart, and corrected them likewise. That changed their energies by −0.14 eV at +2, −0.10 eV at +1 and −0.05 eV at 0. DD-RSH-CAM wasn't run in that cell, and its energies at those charges are given the same changes.", "As the Fermi level rises through the gap, the defect's charge goes from +2 to +1, then 0. (+2/+1) lies 1.58 eV above the valence-band top and 1.78 eV below the conduction-band bottom. (+1/0) lies 1.80 eV above the valence-band top and 1.56 eV below the conduction-band bottom. No negative state was found to be stable in the gap.", "Counting from the valence-band top, the study from r²SCAN's energies, in HSE06's gap of 3.1 eV, has (+2/+1) at 1.43 eV; (+1/0) at 1.88 eV. That puts (+2/+1) 1.72 eV and (+1/0) 1.26 eV below HSE06's conduction-band bottom.", "At a charge of 0, it has 6 Si at 2.14 to 2.52 Å and 6 C at 2.23 to 2.43 Å. At a charge of +1, with one unpaired electron and 61% of the atoms' spin on one C, it has 1 Si at 1.98 Å and 1 C at 2.00 Å, and one C atom has moved 1.1 Å away from it. At a charge of +2, it has 1 C at 1.74 Å and 1 Si at 2.10 Å, and one Si atom has moved 1.1 Å away from it.", "The defect's own relaxation in DD-RSH-CAM gained 0.03 eV at +2, 0.01 eV at +1 and 0.01 eV at 0.", "At a charge of +2 the defect can capture an electron from the conduction-band bottom, which frees 1.78 eV. The atoms then rearrange, by 17.1 amu^½ Å in mass-weighted distance, and give 0.43 eV to phonons, so the emission peaks at 1.35 eV. Of that relaxation, 0.08 eV is the correction for the cell's size, mostly for the ions' polarisation beyond it. The motion and its forces are only those within the cell. An atom moves by 1.5 Å or more, so that distance is too long if a like site lies nearer. By the forces that set off that motion, the phonons' mean energy is 70 meV, and so the Huang–Rhys factor is 6.2. That makes the band 0.41 eV wide at half its height in the cold, and 0.44 eV at 300 K. The two states' parabolas cross 1.0 eV up, which is the classical barrier to capture without light. Any error in DD-RSH-CAM's gap passes into these energies. One pair of parabolas doesn't describe so long a move, so the phonons' energy, the Huang–Rhys factor and the barrier can't be trusted. This hybrid's light wasn't checked against measurement.", "The charge +1 is stable by only 0.11 eV, which is within this method's error, so it may not be stable at all.", "The functionals r²SCAN, HSE06 and DD-RSH-CAM agree that this defect can turn positive (a donor level), and that it is stable at a charge of +2, +1 and 0. A level counts here however deep it is, and needn't dope the crystal. Of the levels that can be compared, (+1/0) differs most: r²SCAN, HSE06 and DD-RSH-CAM put it 60%, 53% and 54% of the way up their gaps, and differ by 7% of the gap. These results aren't independent: each hybrid starts from r²SCAN's structures and spins and tries no other charge, and r²SCAN takes HSE06's band edges.", "Across a series of dopants between the atoms in this crystal, r²SCAN, HSE06 and DD-RSH-CAM mostly agree on the trend of the levels that all three give as values. Among 19 dopants, 210 pairs of those levels have the same charges and lie at least 5% of the gap apart in some functional, and all three put 181 of these pairs in the same order. That leaves out any level that one of them doesn't settle, on which they may agree less. On whether a dopant can turn positive, negative, both or neither anywhere in the gap, they agree for 19 of the 19 whose stable charges all three give."]}, "run_times": {"this_property": ["Our DFT code, r²SCAN DFPT permittivity and Born charges with their ground state (8 atoms, 192 k-points, further k-points of its own for the field's response): 10 s on 4 vCPUs (AMD EPYC).", "Our DFT code, RPA@r²SCAN dielectric matrix at one q-point with its ground state (8 atoms, 9 k-points, 742 empty bands, 150 eV screening cutoff): 9 s on 4 vCPUs (AMD EPYC).", "Our DFT code, DD-RSH-CAM single point (8 atoms, 192 k-points): 10 s on 16 vCPUs (AMD EPYC).", "Our DFT code, DD-RSH-CAM's screened stand-in single point with band energies (8 atoms, 192 k-points, bands at 2 k-points): 21 s on 16 vCPUs (AMD EPYC).", "Our DFT code, r²SCAN single point (8 atoms, 192 k-points): 10 s on 4 vCPUs (Intel Xeon).", "Our DFT code, HSE06 single point with band energies (8 atoms, 192 k-points, bands at 2 k-points): 10 s on 16 vCPUs (Intel Xeon).", "Our DFT code, r²SCAN single point with band energies (8 atoms, 300 k-points, bands at 4 k-points): 7 s on 4 vCPUs (Intel Xeon).", "Our DFT code, r²SCAN DFPT Γ-point phonons, permittivity and Born charges with their ground state (8 atoms, 192 k-points, further k-points of its own for the field's response): 13 s on 16 vCPUs (Intel Xeon).", "pydefect, finite-size charge corrections, 26 runs: 2 to 3 s each on 4 vCPUs, summing to 53 s.", "Its runs, timed or not, include those on the perfect crystal, and the semilocal search for the defect's structures."]}}